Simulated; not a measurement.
{"formula": "K3Cd2F7", "space_group": "I4/mmm", "property": "relaxed structure and formation energy", "method": {"name": "r²SCAN", "program": "dft", "known_error": "On oxides and halides in our tests, it missed measured formation enthalpies by 0.07 eV per atom and volumes by 1% on average. Its competing phases and elements may have used any of our builds. Put on one zero, their energies agreed within 0.13 meV per atom in nine of ten, but about one magnetic run in fifty ended in another state."}, "notes": ["A learned potential took the relaxation's first steps, and DFT finished it. No distortion of lower symmetry was looked for, except any that an order of spins or orbitals brings, so the crystal may be unstable against one.", "The hull is built from a list of measured and predicted phases of these elements, in the same method. Most of those were relaxed by a learned potential and then loosely by DFT, which in a few left the potential's cell as it was.", "A label such as K1 counts that element's sites, in the structure's order.", "The formation energy is relative to bcc K, hcp Cd and F₂ molecules.", "Our list of phases has no other structure of this formula, so none was compared.", "The gap of a halide in r²SCAN is typically 25 to 35% too narrow, by our tests."], "values": {"formation_energy_eV_per_atom": -2.723, "energy_above_hull_meV_per_atom": 21, "cohesive_energy_eV_per_atom": 3.63, "band_gap_eV": 4.28, "gap_is_direct": false, "least_direct_gap_eV": 5.38, "density_g_per_cm3": 3.75, "volume_Å3_per_atom": 17.53, "magnetic_order": "none", "dimensions_of_bonding": 3, "is_polar": false, "nearest_neighbours_Å": {"Cd–F": 2.18, "K–F": 2.53}, "neighbours": {"K1": "12 F (8 at 3.06 and 4 at 3.10 Å) [KF₁₂ cuboctahedron]", "K2": "9 F (1 at 2.53, 4 at 2.90 and 4 at 3.12 Å)", "Cd": "6 F (1 at 2.18, 4 at 2.19 and 1 at 2.20 Å) [CdF₆ octahedron]", "F1": "2 Cd at 2.20 Å (180° apart) and 4 K at 3.10 Å", "F2": "1 Cd at 2.18 Å and 5 K (1 at 2.53 and 4 at 3.12 Å)", "F3": "2 Cd at 2.19 Å (176° apart) and 4 K (2 at 2.90 and 2 at 3.06 Å)"}, "shortest_distances_of_other_pairs_Å": {"K–Cd": 3.6}, "lowest_mixture_of_other_formulas": [{"formula": "KCdF3", "space_group": "Pnma", "share_of_atoms": 0.833, "formation_energy_eV_per_atom": -2.707, "structure_is_from": "the Materials Project"}, {"formula": "KF", "space_group": "Fm-3m", "share_of_atoms": 0.167, "formation_energy_eV_per_atom": -2.929, "structure_is_from": "the Materials Project"}], "energy_above_that_mixture_meV_per_atom": 21}, "structure": {"cell": {"a": 4.385, "c": 21.882}, "sites": [["K", "2a", 0, 0, 0], ["K", "4e", 0, 0, 0.184], ["Cd", "4e", 0, 0, 0.3992], ["F", "2b", 0, 0, 0.5], ["F", "4e", 0, 0, 0.2995], ["F", "8g", 0, 0.5, 0.0975]], "relaxed_in": "r²SCAN", "before_relaxation": {"source": "a calculated one, made by putting other elements into a structure from the Materials Project or the Crystallography Open Database and relaxing it with the learned potential PET-OMat", "space_group": "I4/mmm", "cell": {"a": 4.473, "c": 22.291}, "sites": [["K", "2a", 0, 0, 0], ["K", "4e", 0, 0, 0.1851], ["Cd", "4e", 0, 0, 0.399], ["F", "2b", 0, 0, 0.5], ["F", "4e", 0, 0, 0.2995], ["F", "8g", 0, 0.5, 0.0985]]}}, "notes_on_the_results": {"notes": ["Through its 6 F, Cd shares corners with 5 Cd (Cd–F–Cd 176 to 180°). That count leaves out K.", "The relaxed crystal is itself among the listed phases, one built by analogy with a form of K₃Zn₂F₇.", "No moments survive from a start with parallel spins.", "The band gap is indirect, from the zone-boundary point k = (0.5, 0.5, 0) to Γ. The least direct gap lies at Γ. Here k is in the reciprocal axes of the conventional cell."]}, "run_times": {"relaxation_and_ground_state": ["The learned potential PET-MAD, first guess at the structure, which DFT may not use (12 atoms): 10 s on 4 vCPUs (AMD EPYC).", "r²SCAN single point, 2 runs (12 atoms): 7 s (64 k-points, spin-polarised) and 13 s (243 k-points) on 4 vCPUs (Intel Xeon).", "r²SCAN relaxation (12 atoms, 64 k-points, 5 steps): 11 s on 4 vCPUs (Intel Xeon 6975P-C).", "r²SCAN single point with band energies, 2 runs (12 atoms, 64 k-points): 7 s (bands at 47 k-points) and 9 s (bands at 12 k-points) on 4 vCPUs.", "Together these used 3.8 vCPU-minutes."]}}